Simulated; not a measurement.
{"formula": "Rb2CaH4", "space_group": "I4/mmm", "property": "Seebeck coefficient against doping and temperature", "of": {"carriers": "holes"}, "method": {"name": "Boltzmann equation at a constant relaxation time, on r²SCAN's bands with spin–orbit coupling", "program": "The DFT code and BoltzTraP2 26.3.1", "known_error": "In our only tests with gaps over 1 eV in r²SCAN, on three oxides and TiCoSb, whose gaps reach 2.2 eV, it fell short of all 14 measured coefficients, typically by a third."}, "notes": ["BoltzTraP2 interpolated the bands from 175 k-points that symmetry leaves distinct, and misses further points near the edges by about 1 meV.", "Each mass is that of one parabolic band with as many holes and the same conductivity or Seebeck coefficient.", "The values without an axis are for grains of all orientations side by side.", "While one sign of carrier conducts, the coefficient depends on how the relaxation time changes with energy, and not on its length. The second set of values has scattering in proportion to the density of states, which in doped crystals missed measurements by more, nearly always falling short, and sometimes had the wrong sign.", "Doping only moves the Fermi level in the static crystal's bands, which is crude at 10²¹ per cm³. Phonon drag and polarons are left out, and whether the crystal can be so doped or so heated isn't calculated.", "The remaining notes are on the crystal's structure and ground state.", "The gap in r²SCAN is typically 20 to 30% too narrow, by our tests."], "caution": "Some of these results are doubtful; see the notes after them.", "values": {"net_doping_per_cm3": [1e+18, 1e+19, 1e+20, 1e+21], "seebeck_coefficient_microvolt_per_K": {"300 K": [718, 520, 322, 129], "600 K": [778, 579, 381, 184], "900 K": [812, 614, 415, 218]}, "seebeck_coefficient_with_scattering_by_density_of_states_microvolt_per_K": {"300 K": [694, 496, 298, 104], "600 K": [750, 552, 354, 156], "900 K": [786, 588, 390, 192]}, "seebeck_coefficient_by_axis_microvolt_per_K": {"a": {"300 K": [714, 515, 317, 123], "600 K": [772, 573, 375, 178], "900 K": [808, 610, 411, 214]}, "c": {"300 K": [738, 539, 341, 152], "600 K": [799, 600, 402, 204], "900 K": [825, 627, 428, 228]}}, "conductivity_over_relaxation_time_1e18_per_ohm_m_s": {"300 K": [0.013, 0.13, 1.2, 11], "600 K": [0.0098, 0.098, 0.97, 8.9], "900 K": [0.0075, 0.075, 0.75, 6.9]}, "conductivity_over_relaxation_time_by_axis_1e18_per_ohm_m_s": {"a": {"300 K": [0.015, 0.15, 1.5, 14], "600 K": [0.011, 0.11, 1.1, 10], "900 K": [0.0085, 0.085, 0.84, 7.8]}, "c": {"300 K": [0.0071, 0.071, 0.71, 7.2], "600 K": [0.0066, 0.066, 0.66, 6.4], "900 K": [0.0055, 0.055, 0.55, 5.2]}}, "fermi_level_below_the_valence_band_top_eV": {"300 K": [-0.16, -0.1, -0.04, 0.04], "600 K": [-0.37, -0.25, -0.13, 0.0], "900 K": [-0.6, -0.42, -0.24, -0.05]}, "conductivity_mass_in_electron_masses": {"300 K": [2.2, 2.2, 2.3, 2.5], "600 K": [2.9, 2.9, 2.9, 3.2], "900 K": [3.8, 3.8, 3.8, 4.1]}, "seebeck_mass_in_electron_masses": {"300 K": [5.7, 5.7, 5.6, 5.0], "600 K": [4.5, 4.5, 4.5, 4.2], "900 K": [3.9, 3.9, 3.9, 3.7]}, "highest_power_factor_over_relaxation_time_1e10_W_per_m_K2_s": {"300 K": 21, "600 K": 30, "900 K": 33}, "doping_at_that_power_factor_per_cm3": {"300 K": 6e+20, "600 K": 1e+21, "900 K": 1e+21}, "seebeck_coefficient_at_that_power_factor_microvolt_per_K": {"300 K": 172, "600 K": 184, "900 K": 218}, "gap_of_these_bands_eV": 3.77}, "structure": {"cell": {"a": 4.481, "c": 14.778}, "sites": [["Rb", "4e", 0, 0, 0.3524], ["Ca", "2a", 0, 0, 0], ["H", "4c", 0, 0.5, 0], ["H", "4e", 0, 0, 0.1558]], "relaxed_in": "r²SCAN", "starting_structure": "a measured one, of the deuterated compound, from the Crystallography Open Database"}, "ground_state": {"method": "r²SCAN", "program": "dft", "energy_above_hull_meV_per_atom": 4, "magnetic_order": "none"}, "notes_on_the_results": {"notes": ["The bands have a gap of 3.77 eV, against a gap of 3.77 eV without spin–orbit coupling.", "Within 0.3 eV of their top, the valence bands have maxima at the zone-boundary point k = (0.5, 0, 0.5) (2 valleys) and at a point near k = (0.44, 0, 0.01) (4 valleys, 0.21 eV lower). Here k is in the reciprocal axes of the conventional cell. Valleys with a barrier of under 15 meV between them count as one.", "The highest power factor is sought among the dopings of 10¹⁷ to 10²¹ per cm³ that give the coefficient the carriers' own sign, and leave the Fermi level within 0.5 eV of the gap. At 600 and 900 K it is still rising at one of those limits."]}, "run_times": {"this_property": ["r²SCAN+SOC single point with band energies, 3 runs (7 atoms, 75 k-points): from 5 s (bands at 30 k-points) to 7 s (bands at 102 k-points) on 16 vCPUs (AMD EPYC), summing to 18 s.", "BoltzTraP2, band interpolation and Boltzmann transport (7 atoms, 6 bands, 175 irreducible k-points): 5 s on 4 vCPUs (AMD EPYC).", "BoltzTraP2, band interpolation and search for valleys (7 atoms, 6 bands, 175 irreducible k-points): 2 s on 4 vCPUs (AMD EPYC).", "Together these used 5.3 vCPU-minutes."]}}